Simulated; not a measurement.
{"material": "amorphous La₂O₃", "defect": "Be in place of La", "method": "These results are calculated by density functional theory, in the hybrid HSE06 unless a key names another functional. The film is modelled by 6 periodic cells, with no surface, which were chosen from 9 for a low energy and a wide gap. First the learned potential PET-MAD-S 1.6 quenched them from the melt at about 400 K/ps, with springs to keep hot anions from pairing. r²SCAN then aged each by keeping whichever of over 100 local disturbances lowered it, and r²SCAN+rVV10 relaxed it to zero stress. Plain r²SCAN then relaxed its atoms once more. Each site is a random La atom of a cell. The film only relaxes about the defect, and isn't melted or annealed with it, so an impurity that was there during growth may be bonded otherwise. Our plane-wave PAW DFT code relaxed each charge at fixed volume and spin, first in r²SCAN (500 eV) from distorted starts and from the neighbouring charges' structures, and then in HSE06 (450 eV) from the best of those, at Γ. Spin–orbit coupling and zero-point motion are left out. Charged cells have Kumagai and Oba's correction, and vertical levels that of Gake et al., both in our own code, with the film's dielectric constants from perturbation theory in r²SCAN, at Γ in one to three of its cells.", "known_error": "In our tests, mostly on vacancies, H and main-group guests in oxides and nitrides, a site's thermodynamic level in HSE06 moved by 0.05 eV in VASP at the same structures (root mean square), by 0.2 in a cell four times as large, and by 0.2 with 60% more starts, which moved a mean of six sites by 0.1. Most hardly moved, and a few by 1 eV or more. Those starts moved HSE06's vertical levels by 0.4 eV, and formation energies in both HSE06 and r²SCAN by 0.2, apart from two sites in Si₃N₄. Where we compared them, HSE06's gaps of such cells lay from about 1.5 eV under measured ones (SiO₂ and AlN) to about 1 over (Nb₂O₅), so whether a level near an edge is in a real film's gap isn't settled.", "check_against_measurements": "In HSE06, eleven vertical levels in amorphous oxides were 0.9 eV from measured absorption, photoemission and detrapping energies (root mean square), which misses our bar of 0.6, though an absorption also has the attraction that these leave out. The error in a change was 1.2 eV, against 2.1 for predicting none. HSE06's thermodynamic levels in two silicate glasses failed against redox potentials in melts: under 80% of pairs were in order, and changes were worse than predicting none. A melt compensates each charge and these cells don't, and the errors follow the defect's charge, by about 1 eV for each unit.", "definitions": "A level is the Fermi level at which two relaxed charges are equal in energy, whatever barrier lies between them. A vertical level keeps the atoms of its first charge, and has no attraction between electron and hole. Each method's edges are its own highest filled and lowest empty levels of the same cell with nothing added. They can be tail states, and they and the film's own traps can lie on the miscoordinated atoms that a fast quench leaves. U is the level at which a charge gains an electron less that at which it loses one. It is given only at sites where every carrier is on or beside the defect, and the spin on the Be changes in both steps with no bond between anions made or broken, so its mean needn't be the difference of the mean levels. A carrier counts as spread if under about half of it lies in a sphere of 15 atoms' volume. So small a cell can't hold a shallow, hydrogen-like state. A state with no unpaired electron is spin-restricted. Each method has its own state of each charge, which is the lowest that it found, except that one with a spread carrier has to be 0.7 eV lower to count, and one with a carrier trapped elsewhere 0.5 eV. Charges that weren't tried can be lower, as the film itself can trap further carriers. A bond is any contact within 0.45 Å of the covalent radii's sum that no third atom bridges at over 80°. Formation energies have the Fermi level at the method's own valence edge, and exchange atoms with hcp Be and double hcp La. They leave out what the glass itself gained, where undoing the defect shows a gain. If the Be held all the change, its formal valence would be the charge plus 3. An atom's spin or share is that in its Voronoi cell.", "charges_tried": ["0", "−1"], "site": "6 of 6", "place_angstrom": [2.41, 2.78, 2.23], "bonds_of_the_La_that_was_there_in_r2scan": "O at 2.36, O at 2.38, O at 2.42, O at 2.46, O at 2.64, O at 2.66, O at 2.76 Å", "the_host_cells_atoms_by_number_of_bonds_in_r2scan": {"La": {"5": 3, "6": 23, "7": 14, "8": 2}, "O": {"3": 3, "4": 44, "5": 16}}, "structure_before_relaxing_made_from_the_r2scan_host": {"lattice_angstrom": [[11.763, 0.133, 0.508], [0.148, 12.619, -0.641], [0.507, -0.644, 12.442]], "positions_angstrom": {"La1": [4.9, 6.65, 0.11], "La2": [3.25, 6.05, 3.95], "La3": [11.26, 0.66, 9.32], "La4": [10.27, 8.8, 2.62], "La5": [2.39, 3.33, 6.77], "La6": [8.41, 4.09, 10.87], "La7": [2.24, -0.14, 11.68], "La8": [8.56, 5.63, 2.0], "La9": [11.44, 1.19, 5.77], "La10": [11.15, 10.33, 11.17], "La11": [7.39, 9.09, 0.15], "La12": [10.57, 4.49, 8.13], "La13": [5.77, 4.69, 7.75], "La14": [5.37, 11.52, 13.13], "La15": [9.02, 0.75, 11.76], "La16": [5.88, 3.0, 1.33], "La17": [10.83, 2.67, 1.48], "La18": [8.22, 11.24, 5.18], "La19": [4.63, 0.29, 8.05], "La20": [3.09, 0.0, 4.68], "La21": [10.42, 10.08, 7.62], "La22": [5.29, 2.91, 4.64], "La23": [7.67, 7.21, 9.2], "La24": [2.46, 9.59, 0.31], "La25": [1.73, 9.49, 4.25], "La26": [8.2, 12.56, 1.99], "La27": [4.46, 2.84, 10.71], "La28": [0.79, 7.15, 7.1], "La29": [11.17, 6.83, 11.3], "La30": [8.42, 7.64, 5.76], "La31": [1.03, 3.37, 10.28], "La32": [7.15, 10.84, 9.11], "La33": [8.69, 2.94, 4.54], "La34": [11.38, 5.59, 4.7], "La35": [5.13, 8.79, 6.54], "La36": [3.19, 6.36, 9.71], "La37": [1.31, 6.09, 0.81], "La38": [11.7, 11.97, 2.15], "La39": [7.97, 1.79, 7.76], "La40": [2.54, 10.24, 7.99], "La41": [5.28, 9.07, 2.79], "O42": [1.47, 4.91, 2.9], "O43": [10.33, 1.34, 3.71], "O44": [7.55, 0.8, 4.77], "O45": [3.27, 7.17, 1.8], "O46": [4.41, 1.22, 3.04], "O47": [1.11, 7.24, 4.57], "O48": [9.79, 9.48, 5.41], "O49": [9.73, 9.42, 0.28], "O50": [0.74, 4.85, 6.16], "O51": [6.69, 0.79, 0.65], "O52": [1.86, 7.25, 11.5], "O53": [3.02, 7.94, 7.86], "O54": [6.02, 2.31, 9.01], "O55": [9.95, 2.95, 6.5], "O56": [3.56, 10.74, 2.41], "O57": [0.97, 1.09, 1.41], "O58": [6.95, 3.37, 6.25], "O59": [11.13, 8.57, 9.47], "O60": [6.77, 7.31, 1.73], "O61": [8.06, 9.31, 7.71], "O62": [3.36, 11.28, 6.01], "O63": [6.32, 3.8, 12.03], "O64": [1.75, 2.03, 4.67], "O65": [10.68, 6.77, 1.2], "O66": [4.11, 1.57, 6.24], "O67": [8.5, 3.43, 0.53], "O68": [10.13, 4.22, 3.13], "O69": [8.18, 4.81, 8.68], "O70": [12.67, 11.51, 9.62], "O71": [6.72, 9.39, 4.86], "O72": [3.74, 2.07, 0.28], "O73": [3.93, 10.87, 11.56], "O74": [0.88, 9.51, 6.49], "O75": [3.46, 4.86, 11.63], "O76": [0.66, 9.4, 2.09], "O77": [10.22, 12.44, 6.68], "O78": [3.91, 8.33, 4.59], "O79": [7.13, 3.88, 3.13], "O80": [4.99, 10.53, 8.24], "O81": [4.28, 4.15, 2.76], "O82": [9.38, 6.87, 3.82], "O83": [7.45, 9.13, 10.51], "O84": [1.0, 11.84, 3.81], "O85": [10.2, 6.61, 6.96], "O86": [9.74, 0.25, 0.97], "O87": [6.65, 10.83, 1.75], "O88": [8.63, 6.46, 11.32], "O89": [9.62, 11.54, 9.63], "O90": [4.85, 8.98, 0.29], "O91": [0.86, 3.81, 0.19], "O92": [3.5, 4.12, 8.79], "O93": [6.42, 6.92, 7.04], "O94": [0.72, 11.12, -0.45], "O95": [9.54, 11.03, 2.99], "O96": [9.22, 2.01, 9.71], "O97": [11.63, 1.48, 11.48], "O98": [3.16, 1.04, 9.76], "O99": [0.98, 5.73, 9.03], "O100": [10.74, 4.51, 10.67], "O101": [6.94, -0.33, 7.74], "O102": [5.66, 6.17, 9.94], "O103": [4.16, 4.63, 5.79], "O104": [12.28, 2.61, 8.56], "Be105": [2.41, 2.78, 2.23]}}, "gap_in_hse06_ev": 4.62, "gap_in_r2scan_ev": 3.64, "levels": [{"charges": "0/−1", "above_valence_edge_in_hse06_ev": 1.19, "below_conduction_edge_in_hse06_ev": 3.44, "above_valence_edge_in_r2scan_ev": 0.48, "notes_on_hse06": ["Here the spin changes on the atoms beside the Be, and hardly on the Be itself."]}], "vertical_levels": [{"from_charge": "0", "to_charge": "−1", "above_valence_edge_in_hse06_ev": 2.85, "below_conduction_edge_in_hse06_ev": 1.77}, {"from_charge": "−1", "to_charge": "0", "above_valence_edge_in_hse06_ev": -0.18, "below_conduction_edge_in_hse06_ev": 4.81, "notes_on_hse06": ["Here it lies within the valence band."]}], "states_in_hse06": [{"charge": "0", "unpaired_electrons": 1, "carriers": "on or beside the defect", "lowest_of_the_charges_tried_at_fermi_levels": "below 1.19 eV", "formation_energy_in_r2scan_ev": 4.62, "bonds_of_the_added_Be": "O at 1.58, O at 1.62, O at 1.65, O at 1.76 Å", "atoms_with_most_spin": [{"atom": "O81", "spin": 0.71, "from_the_added_atom_angstrom": 1.7, "bonds": "Be at 1.65, La at 2.64, La at 2.66, La at 3.12 Å"}, {"atom": "O46", "spin": 0.29, "from_the_added_atom_angstrom": 1.8, "bonds": "Be at 1.76, La at 2.48, La at 2.51, La at 2.65, La at 2.65 Å"}], "other_minima": [{"uncorrected_energy_over_this_in_hse06_ev": 0.06, "unpaired_electrons": 1}], "unpaired_electrons_tried_in_either_method": [1], "starts": {"HSE06": 4, "r²SCAN": 10}, "largest_force_ev_per_angstrom": 0.02, "relaxed_positions_of_atoms_that_moved_over_0.15_angstrom": {"La2": [3.07, 6.15, 4.07], "La6": [8.16, 4.09, 10.73], "La8": [8.74, 5.53, 1.97], "La9": [11.4, 1.14, 6.04], "La14": [5.5, 11.27, 12.85], "La15": [9.49, 1.01, 12.08], "La16": [5.97, 2.87, 1.18], "La17": [12.36, 3.07, 2.99], "La19": [4.51, 0.09, 7.8], "La20": [2.93, 0.24, 4.26], "La25": [1.77, 9.65, 4.44], "La26": [8.16, 12.42, 1.93], "La31": [0.81, 3.33, 10.47], "La34": [11.25, 5.92, 4.85], "La40": [2.58, 10.2, 8.13], "O42": [1.29, 5.1, 2.99], "O43": [10.67, 1.47, 3.91], "O44": [7.66, 0.73, 4.68], "O45": [3.4, 6.86, 1.86], "O46": [4.61, 1.17, 2.69], "O47": [1.17, 7.38, 4.73], "O51": [6.87, 0.76, 0.57], "O54": [6.31, 2.8, 9.19], "O55": [9.83, 2.87, 6.61], "O57": [1.94, 1.02, 1.88], "O60": [6.78, 7.2, 1.59], "O62": [3.33, 11.12, 5.98], "O63": [6.12, 3.8, 12.02], "O64": [1.49, 2.13, 4.79], "O66": [4.0, 1.5, 6.02], "O67": [8.21, 3.65, 0.44], "O68": [10.19, 4.31, 3.42], "O69": [8.23, 4.96, 8.57], "O72": [3.86, 1.76, 0.15], "O73": [3.91, 10.76, 11.39], "O74": [0.88, 9.57, 6.63], "O75": [3.35, 4.74, 11.51], "O77": [10.08, 12.34, 6.77], "O79": [7.01, 3.72, 3.13], "O81": [3.71, 3.16, 2.5], "O82": [9.33, 7.03, 3.78], "O83": [7.32, 9.24, 10.57], "O86": [9.82, 0.07, 1.14], "O87": [6.7, 10.71, 1.66], "O89": [9.73, 11.58, 9.75], "O91": [0.72, 3.84, 0.32], "O92": [3.64, 4.12, 8.64], "O94": [0.76, 11.28, -0.33], "O97": [11.81, 1.35, 11.43], "O98": [3.34, 0.86, 9.68], "O103": [4.14, 4.59, 5.61], "Be105": [3.34, 1.8, 1.65]}}, {"charge": "−1", "unpaired_electrons": 0, "lowest_of_the_charges_tried_at_fermi_levels": "above 1.19 eV", "formation_energy_in_r2scan_ev": 5.1, "correction_included_in_hse06_ev": 0.26, "bonds_of_the_added_Be": "O at 1.54, O at 1.55, O at 1.60 Å", "unpaired_electrons_tried_in_either_method": [0], "starts": {"HSE06": 3, "r²SCAN": 8}, "largest_force_ev_per_angstrom": 0.036, "relaxed_positions_of_atoms_that_moved_over_0.15_angstrom": {"La2": [3.08, 6.11, 4.01], "La6": [8.15, 4.08, 10.69], "La8": [8.71, 5.5, 1.95], "La9": [11.47, 1.15, 6.05], "La11": [7.42, 8.96, 0.07], "La13": [5.81, 4.73, 7.58], "La14": [5.53, 11.29, 12.79], "La15": [9.45, 1.0, 12.07], "La16": [5.92, 2.85, 1.15], "La17": [12.34, 3.11, 3.0], "La19": [4.49, 0.05, 7.74], "La20": [2.98, 0.33, 4.01], "La22": [5.28, 2.8, 4.48], "La23": [7.56, 7.29, 9.15], "La24": [2.35, 9.69, 0.35], "La25": [1.8, 9.69, 4.43], "La26": [7.94, 12.5, 1.98], "La27": [4.47, 2.83, 10.51], "La31": [0.81, 3.31, 10.45], "La32": [7.23, 10.97, 9.15], "La34": [11.25, 5.99, 4.83], "La38": [11.52, 12.05, 2.27], "La40": [2.6, 10.17, 8.2], "O42": [1.24, 5.16, 2.96], "O43": [10.71, 1.51, 3.92], "O44": [7.78, 0.74, 4.8], "O45": [3.36, 6.89, 1.82], "O46": [5.17, 0.78, 2.82], "O47": [1.2, 7.39, 4.74], "O51": [6.82, 0.73, 0.36], "O54": [6.32, 2.82, 9.13], "O55": [9.86, 2.85, 6.61], "O57": [2.03, 1.13, 1.84], "O58": [6.89, 3.26, 6.16], "O60": [6.76, 7.17, 1.54], "O62": [3.38, 10.96, 6.05], "O63": [6.12, 3.79, 11.97], "O64": [1.49, 2.19, 4.71], "O66": [3.97, 1.45, 5.95], "O67": [8.21, 3.66, 0.4], "O68": [10.19, 4.34, 3.42], "O69": [8.23, 4.97, 8.52], "O72": [3.87, 1.84, 0.11], "O73": [3.81, 10.78, 11.38], "O74": [0.9, 9.57, 6.64], "O75": [3.32, 4.72, 11.47], "O77": [10.14, 12.3, 6.75], "O79": [7.06, 3.68, 3.09], "O81": [3.81, 3.18, 2.46], "O82": [9.28, 7.02, 3.76], "O83": [7.31, 9.23, 10.54], "O86": [9.67, 0.08, 1.19], "O87": [6.7, 10.66, 1.6], "O88": [8.63, 6.5, 11.13], "O89": [9.74, 11.56, 9.72], "O91": [0.72, 3.83, 0.3], "O92": [3.65, 4.13, 8.59], "O94": [0.69, 11.36, -0.27], "O97": [11.79, 1.34, 11.43], "O98": [3.35, 0.84, 9.64], "O103": [4.14, 4.57, 5.56], "Be105": [3.25, 2.11, 1.5]}}]}